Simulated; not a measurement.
{"formula": "Zr4P3S", "space_group": "R-3m", "property": "relaxed structure and formation energy", "method": {"name": "r²SCAN", "program": "our DFT code", "known_error": "On compounds other than oxides and halides in our tests, it missed measured formation enthalpies by 0.06 eV per atom and volumes by 1.6% on average. Its competing phases and elements may have used any of our builds. Put on one zero, their energies agreed within 0.13 meV per atom in nine of ten, but about one magnetic run in fifty ended in another state."}, "notes": ["A learned potential took the relaxation's first steps, and DFT finished it. No distortion of lower symmetry was looked for, except any that an order of spins or orbitals brings, so the crystal may be unstable against one.", "The hull is built from a list of measured and predicted phases of these elements, in the same method. Most of those were relaxed by a learned potential and then loosely by DFT, which in a few left the potential's cell as it was.", "In our tests the cohesive energies of 22 transition metals missed by 0.4 eV per atom on average, and a compound carries its elements' errors in proportion.", "The states at the Fermi level are averaged over about 0.1 eV.", "A label such as Zr1 counts that element's sites, in the structure's order.", "Our list of phases has no other structure of this formula, so none was compared."], "values": {"formation_energy_eV_per_atom": -1.55, "energy_above_hull_meV_per_atom": 83, "cohesive_energy_eV_per_atom": 6.03, "band_gap_eV": 0.0, "states_at_fermi_level_per_eV_per_atom": 0.42, "unenhanced_sommerfeld_coefficient_mJ_per_K2_per_mol_of_atoms": 1.0, "density_g_per_cm3": 5.48, "volume_Å3_per_atom": 18.56, "magnetic_order": "none", "dimensions_of_bonding": 3, "is_polar": false, "nearest_neighbours_Å": {"Zr–P": 2.56, "Zr–S": 2.75}, "neighbours": {"Zr1": "3 P at 2.56 Å, 3 S at 2.75 Å and 9 Zr (3 at 3.56 and 6 at 3.73 Å) [ZrP₃S₃ octahedron, angles 86 to 94°]", "Zr2": "6 P (3 at 2.60 and 3 at 2.69 Å) and 9 Zr (3 at 3.56 and 6 at 3.73 Å) [ZrP₆ octahedron]", "P1": "6 Zr at 2.69 Å", "P2": "6 Zr (3 at 2.56 and 3 at 2.60 Å)", "S": "6 Zr at 2.75 Å"}, "lowest_mixture_of_other_formulas": [{"formula": "ZrP", "space_group": "P6_3/mmc", "share_of_atoms": 0.75, "formation_energy_eV_per_atom": -1.557, "structure_is_from": "the Materials Project"}, {"formula": "ZrS", "space_group": "P-6m2", "share_of_atoms": 0.25, "formation_energy_eV_per_atom": -1.859, "structure_is_by_analogy": true}], "energy_above_that_mixture_meV_per_atom": 83}, "structure": {"cell": {"a": 3.734, "c": 36.886}, "sites": [["Zr", "6c", 0, 0, 0.1205], ["Zr", "6c", 0, 0, 0.3772], ["P", "3a", 0, 0, 0], ["P", "6c", 0, 0, 0.2503], ["S", "3b", 0, 0, 0.5]], "relaxed_in": "r²SCAN", "before_relaxation": {"source": "a calculated one from the Alexandria database", "space_group": "R-3m", "cell": {"a": 3.744, "c": 36.883}, "sites": [["Zr", "6c", 0, 0, 0.1209], ["Zr", "6c", 0, 0, 0.3769], ["P", "3a", 0, 0, 0], ["P", "6c", 0, 0, 0.2504], ["S", "3b", 0, 0, 0.5]]}}, "repeats": [{"of": "relaxation and ground state", "report": ["VASP relaxed Zr₄P₃S again in r²SCAN, from our DFT code's structure but with its own starting spins, with VASP's own PAW files and energies of the elements. Our DFT code's values are in brackets.", "It has space group R-3m, with a = 3.732 Å (3.734 Å), c = 36.891 Å (36.886 Å), and no atom shifted by more than 0.007 Å within the cell.", "Formation energy: −1.552 eV per atom (−1.550).", "Volume: 18.54 Å³ per atom (18.56).", "Gap: 0.00 eV (0.00)."], "run_times": {"this_calculation": ["The learned potential PET-OMat, finite-difference Hessian to precondition DFT's relaxation, 2 runs (8 atoms): 9 to 10 s each on 4 vCPUs (AMD EPYC)."]}}], "notes_on_the_results": {"notes": ["Through its 3 P and 3 S, Zr1 shares edges with 12 Zr, and corners with 6 Zr (Zr–P/S–Zr 179 to 180°). Through its 6 P, Zr2 shares edges with 12 Zr, and corners with 6 Zr (Zr–P–Zr 179 to 180°).", "The formation energy is relative to ω-Zr (lower in r²SCAN than its usual form), black P (measured enthalpies usually start from red P or else from white P, which lies higher) and orthorhombic S₈.", "No lower state came from starting with parallel or opposed spins."]}, "run_times": {"relaxation_and_ground_state": ["The learned potential PET-MAD, first guess at the structure, which DFT may not use (8 atoms): 15 s on 4 vCPUs (AMD EPYC).", "Our DFT code, r²SCAN single point, 11 runs: from 6 s (8 atoms, 256 k-points, light settings) to 19 s (16 atoms, 121 k-points, spin-polarised, light settings) on 4 vCPUs (Intel Xeon), summing to 2.0 min.", "Our DFT code, r²SCAN single point, 2 runs (16 atoms, spin-polarised, light settings): 14 s (150 k-points) and 23 s (196 k-points) on 16 vCPUs (Intel Xeon).", "Our DFT code, r²SCAN relaxation (8 atoms, 256 k-points, 5 steps): 11 s on 4 vCPUs (Intel Xeon).", "Our DFT code, r²SCAN single point with band energies (8 atoms, 432 k-points, bands at 160 k-points): 8 s on 16 vCPUs (Intel Xeon).", "Together these used 22 vCPU-minutes."]}}